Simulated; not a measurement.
{"step": "MoI4* + SiH3* → MoI3* + SiH3I*", "face": "hexagonal MoSi₂(10-11)", "about": "Part of a network of reactions for the thermal atomic layer deposition of MoSi2 on itself. The slab was cut from the crystal at rev-vdW-DF2's lattice (a = 4.612, c = 6.600 Å), and is 6.8 Å thick, with its lowest 45% of atoms held and Si outermost. In rev-vdW-DF2 it had the lowest surface energy, by only 0.7%, of 24 endings of 6 low-index faces that aren't polar, each in its smallest cell, at chemical potentials midway between those of the film's equilibria with its two neighbouring solids. In rev-vdW-DF2's tests of this slab with Cl, CO and an adatom, a finer k-mesh than the energies' moved an energy of adsorption by up to 0.02 eV (1.5%), a wider cell (where the site was the same) by 0.02 eV (1.3%), and more held layers by 0.03 eV (2.0%), where the percentages are of those energies' mean size. The solid MoSi2 of a cycle's reactions is the usual form, against which this one's static energy is +0.028 eV an atom in rev-vdW-DF2. The film is taken to be this form of the crystal, though it may grow in another, or be amorphous.", "method": "Plane-wave PAW DFT in our DFT code. rev-vdW-DF2 made the structures and vibrations, from starts that learned potentials proposed, and r²SCAN+rVV10, optB88-vdW and RPBE are single points on those structures. optB88-vdW is close kin to rev-vdW-DF2, so their agreement shows little, and RPBE has no dispersion, so it binds large fragments too weakly. A star marks what is adsorbed. Each fragment is alone in its cell on a clean face, where a film that grows is crowded and rough. Energies are electronic, with no zero-point energy unless they say so. The slab is Mo18Si42, with its lowest 27 atoms held, in a cell of 1.07 nm² by 25 Å, with a dipole correction. Its k-mesh is 2×2 shifted for structures and 3×3 for energies, which are extrapolated from a Gaussian smearing of 0.2 eV. Each energy had a search for lower electronic states. rev-vdW-DF2's also tested for a magnet, and the other methods have spin only where it found one. Wavenumbers are with the slab held still, so by the reduced mass the stretch of a bond to one of its atoms is too low, by up to about half where that atom is much the lighter. Reactants and products are each at their lowest found, and apart, from runs that aren't among those timed here. For a metal complex that any cycle doses, a whole silane, H2, O2, O3 and N2O, that is only among the forms in which it lands from the gas. Atoms count as bonded within 1.22 times the sum of their covalent radii plus 0.1 Å, and hollows of different stacking aren't told apart.", "search": "The learned potential PET-MAD began 36 scans and 80 guesses with the bonds half made, and refined the lowest, which it also tried at 24 other places. Another learned potential climbed from 32 copies of the lowest tops. DFT tried 1 of the lowest paths, and a lower one may exist. Moves between sites and conformers are taken to be faster than the step. One calculator jumped between all these structures, which is the likely cause of any warning on its trajectory's energy.", "known_errors": ["Against 15 barriers of small molecules on Ru, Rh, Ir and NiAl, derived from measurements (three are those of functionals that match molecular beams, one of them RPBE), the mean absolute error was 0.41 eV (46% of the mean size) in rev-vdW-DF2, 0.50 (55%) in r²SCAN+rVV10, 0.35 (39%) in optB88-vdW and 0.16 (18%) in RPBE. On average rev-vdW-DF2 put the 7 from the gas 0.56 eV (77%) too low, the 5 splittings on the surface 0.29 eV (31%) too low and the 3 recombinations 0.28 eV (22%) too high. In rev-vdW-DF2, 29 differences between them of over 0.2 eV (0.87 on average) were 58% off, and 86% had the right sign. So rev-vdW-DF2 missed our pass mark (0.2 eV and 25%, with differences under 50% off and 85% right in sign). RPBE met it. Trends between faces are barely tested. No measured case had a halogen, a precursor or a large ligand, or was on Mo or a silicide.", "In all 26 whole reactions that were checked against tabulated enthalpies (of metal halides, carbonyls and RuO₄), all four methods put the way from the gaseous precursor to the film too far uphill, by a mean 1.6 to 1.9 eV a molecule (47% to 57% of the mean size). Their spread doesn't show this error, and how it's shared among the steps is unknown.", "A random 162 steps were searched again on PET-MAD alone, about three times as hard and from another seed. In rev-vdW-DF2 its top was over 0.1 eV lower (about 14% of a typical barrier) in 24, and that much higher in 11. Only 10 of the lower ones were converged saddles that lead to the products, and those were at most 0.5 eV lower.", "As a test of the program alone, VASP made r²SCAN+rVV10 single points on the same structures for 1099 steps of smaller fragments without spin. Its barriers differed from our DFT code's by a mean 0.004 eV (0.6% of their mean size), and by at most 0.03."], "outcome": "On the lowest proposed path DFT couldn't converge this step's saddle, so the barrier is only an estimate, which may be too high or too low. The top is no stationary point: DFT relaxed it with its reacting coordinates held where PET-MAD's path was highest, and with springs on any other bond within the adsorbate that was about to part. ", "reaction_energy_eV": {"rev-vdW-DF2": 0.68, "r²SCAN+rVV10": 0.78, "optB88-vdW": 0.43, "RPBE": 0.23, "range": "0.55 eV, 104% of their mean size (0.35 eV without RPBE)", "signs": "agree"}, "in_rev-vdW-DF2": {"apart": {"MoI4*": "Mo to 1 Mo and 3 Si; I to 2 Si (×2); I to 1 Mo and 1 Si", "SiH3*": "Si to 1 Mo and 1 Si; H to 1 Mo", "MoI3*": "Mo to 2 Mo and 4 Si; I to 1 Si (×2); I to 1 Mo and 2 Si", "SiH3I*": "no bond to the slab"}, "at_the_top": {"bonds_to_the_slab_Å": {"Mo1–Si(s)": [2.3, 2.34, 2.45], "Mo1–Mo(s)": [2.89, 3.38], "I3–Si(s)": [2.7], "I4–Mo(s)": [2.94], "I5–Si(s)": [2.58], "Si6–Mo(s)": [2.61], "Si6–Si(s)": [2.68, 2.85, 2.87], "H7–Si(s)": [1.72]}, "own_bonds_Å": {"Mo1–I2": 2.8, "Mo1–I4": 2.84, "Mo1–I5": 2.91, "I3–Si6": 2.91, "Si6–H7": 1.77, "Si6–H8": 1.5, "Si6–H9": 1.5}, "bader_charge_e": -1.31, "bader_charges_e": {"Mo1": 0.35, "I2": -0.42, "I3": -0.34, "I4": -0.32, "I5": -0.3, "Si6": 1.58, "H7": -0.61, "H8": -0.63, "H9": -0.6}, "work_function_eV": {"clean": 5.07, "with_it": 5.22}, "d_band_centre_of_the_bonded_atoms_when_clean_eV": -0.17, "largest_move_of_a_slab_atom_Å": 0.8, "wavenumbers_cm-1": "112i 26 32 40 43 49 76 82 83 93 102 108 124 171 183 222 232 252 370 463 537 683 888 1015 1172 2077 2096"}}, "notes": ["SiH3I* is taken as it lands from the gas, with no full bond from its Si to the slab. A form with one may be much lower, and may be the one in which it lands on another face.", "Past the top further bonds part, to give MoI3* + SiH2I* + H*, so the path doesn't end at the equation's products, and any backward rate follows only from detailed balance."], "doubts": ["Some of these results are doubtful; see the notes after them."], "notes_on_the_results": {"doubts": ["MoI4* moves an atom of the slab by 1.04 Å, so it doesn't simply lie on the face as that was cut.", "MoI3* moves an atom of the slab by 1.04 Å, so it doesn't simply lie on the face as that was cut.", "The top moves an atom of the slab by 0.8 Å, so it doesn't simply lie on the face as that was cut."]}, "run_times": ["a search for a fragment's poses with the learned potential PET-MAD (65 atoms): 976 s on 16 vCPUs (AMD EPYC).", "a search for a step's saddles with the learned potential PET-MAD (69 atoms): 2,173 s on 16 vCPUs (AMD EPYC).", "rev-vdW-DF2 search for a saddle and its ends in our DFT code, with the learned potential PET-MAD choosing the steps (69 atoms): 3,481 s on 16 vCPUs (AMD EPYC).", "rev-vdW-DF2 relaxation of a slab in our DFT code (60 atoms): 35 s on 16 vCPUs (Intel Xeon).", "rev-vdW-DF2 single point on a slab in our DFT code, with a search for lower electronic states, 3 runs (60 to 69 atoms): 21 to 268 s each on 16 vCPUs (AMD EPYC, Intel Xeon).", "r²SCAN+rVV10 single point on a slab in our DFT code, with a search for lower electronic states, 2 runs (60 to 69 atoms): 94 to 335 s each on 16 vCPUs (Intel Xeon).", "optB88-vdW single point on a slab in our DFT code, with a search for lower electronic states, 2 runs (60 to 69 atoms): 38 to 94 s each on 16 vCPUs (Intel Xeon).", "RPBE single point on a slab in our DFT code, with a search for lower electronic states, 2 runs (60 to 69 atoms): 31 to 33 s each on 16 vCPUs (Intel Xeon).", "searches for saddles and their ends with a learned potential, and not DFT (69 atoms): 37 s on one shared H100.", "rev-vdW-DF2 force constants of an adsorbate by finite differences in our DFT code, 2 runs (69 atoms): 210 to 261 s each on 16 vCPUs (AMD EPYC)."]}